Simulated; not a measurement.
{"series": "Pb on C's site in different crystals", "what_changes": "the host, in order of its band gap", "about": "These values are gathered from the members' own records, and the series may have further members that aren't given here. A pair of members is compared in the methods that have both. The methods disagree on it if two put it in opposite orders, each by more than any stated margin, and it's otherwise too close to tell if one is within that margin. Signs are counted likewise. A percentage is null where the mean size is within the margin. Agreement between methods doesn't show that they're right.", "quantities": [{"quantity": "the donor level, at which it stops being positive, in eV below the conduction-band bottom", "methods_and_checks": ["Each member is one guest atom in a supercell at one k-point, corrected for the cell's size, and usually by a larger cell in r²SCAN, which in narrow gaps has four. With VASP its structures were searched for in PBEsol and relaxed in r²SCAN, with rVV10 where that is named. The hybrids HSE06 and DD-RSH-CAM, in our DFT code, start mainly from those and from each other's, and r²SCAN's levels are set against HSE06's band edges, so the three aren't independent. Spin–orbit coupling is left out. Where an element has several sites, members may be on different ones. A value that isn't settled is left out, and the members' own records have further doubts. On 104 measured levels r²SCAN was 14% of the gap off on average, which passed our mark. It missed on 3d metals on a site and in Ge. On 105 measured levels HSE06 was 13% of the gap off on average, which passed our mark. It missed on 3d metals on a site, on interstitials and in Ge. On 98 measured levels DD-RSH-CAM was 16% of the gap off on average, which passed our mark. It missed on 3d metals on a site, on interstitials, in Ge, on single acceptors, on interstitial hydrogen and on 3d metals. The tests of the method as it's run here weren't blind: the calculation, and our rules for which values count, were refined after results on those cases had been seen, though nothing was fitted to them. In earlier blind tests against measurement, all three passed our mark on hydrogen and missed it on single donors, and r²SCAN passed it on 3d metals and missed it on single acceptors. A level in the gap is never negative, so the tally of signs says nothing here."], "members": [{"member": "SiC (F-43m)", "r²SCAN": 0.94, "HSE06": 1.13, "DD-RSH-CAM": 1.17}, {"member": "SiC (P6_3mc)", "r²SCAN": 1.87, "HSE06": 2.07, "DD-RSH-CAM": 2.09}, {"member": "C (Fd-3m)", "r²SCAN": 4.74, "HSE06": 5.07, "DD-RSH-CAM": 5.11}, {"member": "Si2CN4 (Aea2)", "note": "In DD-RSH-CAM a state came from a start with a further trapped hole, which r²SCAN wasn't given.", "r²SCAN": 4.66, "HSE06": 4.67, "DD-RSH-CAM": 5.44}], "agreement": {"margin": 0.05, "all methods": {"on_each_member's_sign": {"agree": 4, "disagree": 0}, "on_each_pair's_order": {"agree": 5, "disagree": 1}}, "HSE06 against r²SCAN": {"on_each_member's_sign": {"agree": 4, "disagree": 0}, "on_each_pair's_order": {"agree": 6, "disagree": 0}, "mean_difference": 0.182, "mean_absolute_difference_as_percent_of_the_mean_size": 6.0, "mean_absolute_difference_in_changes_between_members_as_percent_of_their_mean_size": 6.8}, "DD-RSH-CAM against r²SCAN": {"on_each_member's_sign": {"agree": 4, "disagree": 0}, "on_each_pair's_order": {"agree": 5, "disagree": 1}, "mean_difference": 0.4, "mean_absolute_difference_as_percent_of_the_mean_size": 13.1, "mean_absolute_difference_in_changes_between_members_as_percent_of_their_mean_size": 12.8}}}, {"quantity": "formation energy from the elements at 0 K, with the Fermi level in mid-gap, in eV", "methods_and_checks": ["The guest comes from its element at 0 K, and any atom that it replaces returns to its own, so no compound limits their chemical potentials. The Fermi level is in the middle of HSE06's gap, and each method has its own lowest charge there. The elements have r²SCAN's structures and magnetic orders in each method, but for weak moments and moves worth under 0.05 eV, and any change that r²SCAN found in a larger supercell is added in each. Unless it's noted otherwise, the r²SCAN and rev-vdW-DF2 values are VASP's, shifted by our DFT code's difference from it on single points in r²SCAN. The HSE06 value comes from the same code and supercells as its levels, with no dispersion forces. The rev-vdW-DF2 value comes from single points in VASP on r²SCAN's structures and spins, at each charge within 0.5 eV of the lowest in r²SCAN. HSE06's and rev-vdW-DF2's formation energies haven't been checked against measurements."], "members": [{"member": "SiC (F-43m)", "note": "The charge in mid-gap is +1 in r²SCAN, 0 in HSE06, +1 in rev-vdW-DF2.", "r²SCAN": 9.64, "HSE06": 9.53, "rev-vdW-DF2": 9.49}, {"member": "SiC (P6_3mc)", "r²SCAN": 9.86, "HSE06": 9.57, "rev-vdW-DF2": 9.63}, {"member": "C (Fd-3m)", "r²SCAN": 17.44, "HSE06": 17.09, "rev-vdW-DF2": 17.18}, {"member": "Si2CN4 (Aea2)", "note": "In DD-RSH-CAM a state came from a start with a further trapped hole, which r²SCAN wasn't given.", "r²SCAN": 4.99, "rev-vdW-DF2": 4.72}], "agreement": {"margin": 0.1, "all methods": {"on_each_member's_sign": {"agree": 4, "disagree": 0}, "on_each_pair's_order": {"agree": 5, "disagree": 0, "too_close_to_tell": 1}}, "rev-vdW-DF2 against r²SCAN": {"on_each_member's_sign": {"agree": 4, "disagree": 0}, "on_each_pair's_order": {"agree": 6, "disagree": 0}, "mean_difference": -0.228, "mean_absolute_difference_as_percent_of_the_mean_size": 2.2, "mean_absolute_difference_in_changes_between_members_as_percent_of_their_mean_size": 1.0}, "HSE06 against r²SCAN": {"on_each_member's_sign": {"agree": 3, "disagree": 0}, "on_each_pair's_order": {"agree": 2, "disagree": 0, "too_close_to_tell": 1}, "mean_difference": -0.25, "mean_absolute_difference_as_percent_of_the_mean_size": 2.0, "mean_absolute_difference_in_changes_between_members_as_percent_of_their_mean_size": 3.1}}}]}